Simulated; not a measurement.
{"formula": "ZrTi5C3", "space_group": "C2/m", "property": "optical response and colour of a metal", "method": {"name": "r²SCAN", "program": "dft", "known_error": "In our tests on 21 metals, its reflectance near 633 nm missed the measured one by 4 percentage points in the median, but by 19 to 28 in copper, TiN and AuAl₂, and in an earlier test by 38 in VN."}, "notes": ["The spectrum is that of independent particles, without local fields or spin–orbit coupling. The free electrons' damping isn't calculated, but taken as 0.1 eV. The transitions between bands are smeared by 0.1 eV, and their lifetimes, which would smooth peaks and dips, are left out.", "A reflectance is a flat surface's at normal incidence, and the colour is that of its mirror reflection in daylight. They and ε are means over polarisations. The film is free-standing and has that mean ε, and the sunlight is AM1.5G. The sphere is far smaller than the wavelength, and a value for a range is a mean over photon energy.", "The lowest plasmon is taken as the first energy at which ε₁ rises through zero with an ε₂ under 2, or under 5 if that zero is sharp. The strongest peak of energy loss can lie far higher. Over 8 eV ε₁ often grazes zero, so the plasmon can be many eV wide, and another zero could have counted. Its energy hasn't been tested against measurement."], "values": {"unscreened_plasma_energy_of_free_electrons_eV": 3.1, "least_unscreened_plasma_energy_over_polarisations_eV": 2.77, "polarisation_of_plasmon_and_onset": "in the direction in which the crystal conducts best", "lowest_plasmon_eV": 16.44, "interband_onset_eV": null, "reflectance_percent": {"450 nm": 43, "550 nm": 44, "633 nm": 42, "650 nm": 42}, "permittivity_at_633_nm": {"ε1": 5.9, "ε2": 14}, "interband_ε2": {"0.5 eV": 29, "0.75 eV": 24, "1 eV": 24, "1.25 eV": 20, "1.5 eV": 15, "2 eV": 14, "3 eV": 12, "5 eV": 9.3}, "colour_CIELAB": {"L*": 72, "a*": -2, "b*": 0, "C*": 2}, "sunlight_absorbed_by_an_opaque_piece_percent": 51, "daylight_through_a_10_nm_film_percent": 30, "width_of_hyperbolic_range_eV": 0.0, "absorption_of_a_small_sphere_in_water_um2_per_um3": {"400 to 700 nm": 14, "700 to 1350 nm": 7.4}, "mean_interband_ε2_from_800_to_2500_nm": 22}, "structure": {"cell": {"a": 9.764, "b": 7.067, "c": 8.028, "beta": 115.85}, "sites": [["Zr", "4i", 0.105, 0, 0.3057], ["Ti", "4g", 0, 0.3004, 0], ["Ti", "4i", 0.2354, 0, 0.0311], ["Ti", "4i", 0.431, 0, 0.6335], ["Ti", "8j", 0.1652, 0.2004, 0.6723], ["C", "2a", 0, 0, 0], ["C", "2c", 0, 0, 0.5], ["C", "4i", 0.3339, 0, 0.8338], ["C", "4i", 0.344, 0, 0.3319]], "relaxed_in": "r²SCAN", "starting_structure": "a calculated one from the Alexandria database"}, "ground_state": {"method": "r²SCAN", "program": "dft", "energy_above_hull_meV_per_atom": 71, "magnetic_order": "none"}, "notes_on_the_results": {"notes": ["The free electrons' plasma energy is 3.10 eV (3.3 at 44° from a, 3.2 along b and 2.8 at 19° from c). The plasmon is given for light polarised in the direction in which the crystal conducts best. That polarisation's ε₁ first rises through zero at 0.90 eV, but with an ε₂ of 17 that is too damped to count as a plasmon. The lowest zero that is sharp, or has little loss, is the plasmon at 16.44 eV.", "For light polarised in the direction in which the crystal conducts best, the ε₂ of the transitions between bands is already over 1 at 0.3 eV, the lowest energy that is looked at, so no onset is given. A clear window, in which it stays under 1 just above the plasmon, is looked for only where the plasmon lies under 5 eV.", "At 633 nm, by axis, ε is 4.2 + 16i along b, 6.0 + 8.5i at 50° from a and 7.5 + 16i at 24° from c. Depending on the polarisation, the reflectance runs from 33 to 46%, a contrast of 13 points.", "The absorption of a small sphere of it in water has no strong, clear peak between 0.5 and 5 eV, but rises to 45 μm² per μm³ by 5 eV. The sphere's plasmon needs ε₁ near −3.5 and a small ε₂.", "From 0.63 eV to 1.49 eV, ε₁ is negative for one polarisation and positive for another, and that is the widest of several such stretches. But to count as hyperbolic it has to be larger in size than ε₂ in both, and no such range is 0.05 eV wide. Within that stretch it comes nearest at 0.82 eV, where ε is −3.7 + 16i at 48° from a and 6.7 + 30i at 22° from c."]}, "run_times": {"this_property": ["r²SCAN single point with independent-particle optics (18 atoms, 245 k-points, 138 empty bands): 19 min on 16 vCPUs (AMD EPYC)."]}}